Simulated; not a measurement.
{"formula": "Bi2MnTe4", "space_group": "R-3m", "property": "thermal expansion", "method": {"name": "the quasi-harmonic approximation to first order (Grüneisen's relation), by finite displacements in r²SCAN+rVV10", "program": "The DFT code for the forces and stresses, with our own scripts for the phonons and their sums", "known_error": "In our test of r²SCAN+rVV10 on four simple layered crystals, none of them a halide, a metal or a magnet, the mean coefficient was up to 15% from the measured one, and an axis's up to a third."}, "notes": ["The phonons are frozen waves at the 8 distinct wavevectors of a superlattice 17.3 Å across, in supercells of up to 56 atoms, with the crystal pulled and pushed by up to 0.8%. The modes that bend and part the layers lie in a small part of the zone, so our own scripts interpolate the force constants to a dense mesh, leaving out the long-range field of any polar mode.", "The modes and the stiffness are kept as at 0 K, so above 300 K a real crystal's coefficient usually rises further than these do.", "The listed modes are at the volume of 0 K, and their Grüneisen parameters are for pressure from all sides. A single mode's is less sure than a group's, above all at a low frequency.", "Left out are defects, melting and other changes of phase, and any anharmonicity beyond the modes' shift with strain.", "The spins are held in their order of 0 K at every temperature, so the change of volume as that order is lost, as in Invar, is left out too, as is their heat capacity.", "Heat's excitation of an ion's low-lying d or f levels isn't calculated, so where such levels are unequally filled the axes can be far off.", "A mean coefficient is over the directions, and at one temperature unless a range is named. The bulk moduli are Reuss's bound. Those at 0 and 300 K are the static lattice's at those temperatures' volumes, so they have only the softening that comes from swelling. The modes are grouped by frequency, and their Grüneisen parameters are weighted by heat capacity. Those, the thermal pressures and any compliances are at the volume of 0 K with zero-point motion, and the mean coefficient is the thermal pressure over three times the modulus there.", "Wavevectors q are in the reciprocal axes of the conventional cell.", "The vibrations are calculated without spin–orbit coupling, which can shift them with such heavy atoms.", "The remaining notes are on the crystal's structure and ground state.", "Without spin–orbit coupling, the gap in r²SCAN+rVV10 of a compound of Pb, Bi or Po can be far wider than the real one, as it is in PbTe and Bi₂Te₃.", "With spin–orbit coupling a gap in r²SCAN+rVV10 is usually too narrow, so it needn't be nearer the real one than the gap without.", "r²SCAN+rVV10 can choose the wrong magnetic order, or give one to a crystal that really has none."], "caution": "Some of these results are doubtful; see the notes after them.", "values": {"mean_linear_expansion_at_300_K_1e-6_per_K": 14.8, "expansion_by_axis_at_300_K_1e-6_per_K": {"a": 14.3, "b": 14.3, "c": 15.9}, "thermal_pressure_by_axis_at_300_K_MPa_per_K": {"a": 1.6, "b": 1.6, "c": 1.1}, "compliances_at_0_K_per_TPa": {"S11 + S12": 13.6, "S13": -7.08, "S33": 34.8}, "mean_linear_expansion_by_temperature_1e-6_per_K": {"100 K": 13.0, "200 K": 14.5, "300 K": 14.8, "400 K": 14.9, "500 K": 15.0, "700 K": 15.0, "1000 K": 15.0, "1300 K": null}, "mean_linear_expansion_from_300_to_1000_K_1e-6_per_K": 15.0, "fully_quasi_harmonic_expansion_at_300_K_1e-6_per_K": null, "mean_gruneisen_parameter_at_300_K": 1.04, "mean_frequency_by_third_of_the_modes_cm-1": {"lowest": 48, "middle": 91, "highest": 127}, "gruneisen_parameter_by_third_of_the_modes": {"lowest": 0.9, "middle": 1.2, "highest": 1.0}, "part_of_mean_expansion_by_third_of_the_modes_1e-6_per_K": {"lowest": 4.4, "middle": 5.9, "highest": 4.6}, "thermal_pressure_at_300_K_MPa_per_K": 1.3, "zero_point_swelling_percent_of_volume": 0.29, "volume_at_300_K_Å3_per_atom": 32.39, "density_at_300_K_g_per_cm3": 7.2, "static_bulk_modulus_GPa": 31, "bulk_modulus_at_0_K_GPa": 30, "bulk_modulus_at_300_K_GPa": 26, "heat_capacity_at_constant_pressure_at_300_K_J_per_K_mol_atoms": 24.9, "specific_heat_at_300_K_J_per_g_K": 0.177, "calculated_wavevectors": [{"at": "Γ", "modes_as_cm-1_and_gruneisen_parameter": [[29, 2.7], [29, 2.7], [47, 2.7], [55, 1.3], [55, 1.3], [71, 2.6], [71, 2.6], [85, 0.5], [94, 1.1], [94, 1.1], [109, 0.9], [109, 0.9], [120, 0.8], [128, 1.3], [128, 1.3], [137, 0.2], [152, 0.5], [157, 0.6]]}, {"at": "q = (0, 0, 3/2)", "modes_as_cm-1_and_gruneisen_parameter": [[14, 8.6], [14, 8.6], [20, 8.7], [25, 1.1], [25, 1.1], [41, 0.7], [57, 1.6], [57, 1.6], [65, 1.9], [65, 1.9], [91, 0.9], [99, 1.8], [99, 1.8], [107, 0.5], [107, 0.5], [120, 0.8], [129, 1.3], [129, 1.3], [150, 0.5], [152, 0.5], [161, 0.7]]}, {"at": "q = (1/4, 0, 1)", "modes_as_cm-1_and_gruneisen_parameter": [[31, 0.5], [31, 0.2], [38, 1.2], [39, 1.4], [52, 1.0], [55, 0.4], [60, 1.7], [72, 1.9], [73, 1.9], [84, 0.8], [88, 1.1], [96, 1.4], [105, 0.9], [106, 1.4], [112, 1.2], [115, 0.9], [127, 0.8], [127, 1.5], [133, 0.6], [136, 0.6], [154, 0.8]]}, {"at": "q = (0, 1/4, 1/2)", "modes_as_cm-1_and_gruneisen_parameter": [[32, 0.9], [33, 0.7], [37, 0.9], [40, 1.9], [48, -0.2], [58, 1.1], [61, 1.6], [72, 1.9], [72, 1.8], [85, 0.8], [88, 1.0], [96, 1.2], [105, 1.4], [106, 1.0], [110, 1.2], [115, 0.9], [127, 1.5], [128, 0.9], [131, 0.6], [137, 0.6], [154, 0.7]]}, {"at": "q = (1/2, 0, 1/2)", "modes_as_cm-1_and_gruneisen_parameter": [[38, 0.1], [40, -0.1], [46, 1.0], [48, 1.3], [59, 0.7], [62, 0.3], [71, 2.4], [72, 0.9], [78, 0.6], [84, 1.5], [93, 1.1], [100, 1.1], [104, 1.1], [106, 1.2], [106, 1.4], [115, 0.7], [119, 1.1], [127, 1.6], [128, 1.1], [131, 0.6], [153, 0.9]]}, {"at": "q = (0, 1/2, 1)", "modes_as_cm-1_and_gruneisen_parameter": [[42, 0.8], [42, 1.2], [44, 0.2], [45, 0.6], [58, 0.2], [64, 0.7], [69, 2.3], [73, 0.9], [78, 0.7], [83, 1.4], [98, 1.0], [99, 1.9], [102, 0.6], [106, 1.3], [107, 1.2], [116, 0.9], [120, 1.2], [127, 1.5], [129, 1.2], [130, 0.5], [153, 0.9]]}, {"at": "q = (1/4, 1/4, 0)", "modes_as_cm-1_and_gruneisen_parameter": [[40, 0.5], [44, 1.0], [51, 0.2], [55, 0.7], [59, 0.5], [59, 0.7], [73, 1.0], [77, 2.2], [80, 0.8], [87, 1.2], [94, 0.7], [101, 1.2], [103, 1.7], [105, 1.2], [108, 0.9], [115, 0.9], [120, 1.1], [122, 0.8], [122, 0.8], [137, 1.2], [144, 1.2]]}, {"at": "q = (1/4, 1/4, 3/2)", "modes_as_cm-1_and_gruneisen_parameter": [[41, 0.8], [43, 0.6], [53, 0.5], [53, 0.3], [58, 0.3], [60, 0.9], [73, 1.0], [76, 2.1], [81, 0.9], [87, 1.2], [94, 0.7], [100, 1.3], [104, 1.8], [106, 1.3], [106, 0.8], [115, 0.8], [120, 1.4], [121, 0.7], [123, 0.7], [137, 1.2], [144, 1.1]]}]}, "measured": ["Measured: volume 31.69 Å³/atom (diffraction)."], "structure": {"cell": {"a": 4.314, "c": 41.632}, "sites": [["Bi", "6c", 0, 0, 0.4218], ["Mn", "3a", 0, 0, 0], ["Te", "6c", 0, 0, 0.1301], ["Te", "6c", 0, 0, 0.2962]], "relaxed_in": "r²SCAN+rVV10", "starting_structure": "a measured one from the Crystallography Open Database"}, "ground_state": {"method": "r²SCAN+rVV10", "program": "dft", "energy_above_hull_meV_per_atom": 12, "magnetic_order": "antiferromagnetic"}, "notes_on_the_results": {"notes": ["As a check, a set that samples the zone more coarsely (the 4 distinct wavevectors of a superlattice 8.6 Å across, in supercells of up to 28 atoms) gives a mean coefficient of 15.4 × 10⁻⁶/K and a mean Grüneisen parameter of 1.09, both at 300 K. Along an axis the two sets' coefficients differ by up to 2.4 × 10⁻⁶/K.", "By 1300 K its length along an axis has changed by over 1.7%, beyond which this first-order theory isn't trusted. At face value, and if the crystal stays solid, its mean coefficient is 15.0 × 10⁻⁶/K at 1300 K, which isn't counted as a result.", "The full quasi-harmonic approximation, which lets the crystal soften as it swells, gives 17.1 × 10⁻⁶/K, which differs by over 15%, and so isn't counted as a result. In our test on alkali halides it was 30 to 60% above measurement in PBEsol, and 10 to 25% in r²SCAN, while the first-order value was within 10% in both. Here the full approximation takes each frequency as a straight line in the strain. In our test on seven cubic crystals, a fifth to a third of its rise over the first-order value came from that simplification.", "In the coarser set of wavevectors, the Grüneisen parameters of the groups of modes differ by up to 0.23, and their mean frequencies by up to 2%.", "Modes with a negative Grüneisen parameter cancel under 1% of what the rest adds to the mean coefficient. In the coarser set that share is 0%.", "In DFT the crystal has no imaginary mode at the wavevectors that were calculated for these numbers, at the volume that it has at rest.", "A separate calculation of its harmonic spectrum, by frozen waves, found no imaginary mode at its own wavevectors."]}, "run_times": {"this_property": ["The learned potential PET-OMat, relaxation (7 atoms): 10 s on 4 vCPUs (AMD EPYC).", "r²SCAN+rVV10 single point, 264 runs (spin-polarised): from 11 s (14 atoms, 169 k-points) to 6.9 min (56 atoms, 42 k-points) on 16 vCPUs (AMD EPYC), summing to 12 h.", "Together these used 196 vCPU-hours."]}}